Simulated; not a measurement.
{"formula": "Ni2InGeO6", "space_group": "P1", "property": "magnetic ground state among collinear orders", "method": {"name": "r²SCAN+U (U = 2.4 eV on Ni)", "program": "dft", "known_error": "On oxides and halides with a U in our tests, it told rightly whether a magnet has a net moment or is an antiferromagnet in 158 of 184, missed measured ordered moments by 0.3 μB on average, and gave an order to 10 of 11 that really have none. Its competing phases and elements may have used any of our builds. Put on one zero, their energies agreed within 0.13 meV per atom in nine of ten, but about one magnetic run in fifty ended in another state."}, "notes": ["The moments are spins alone, and a site's is that within a sphere whose radius is about 0.4 of its atom's shortest bond.", "A label such as Ni1 counts that element's sites, in the structure's order.", "In our tests on oxides of divalent Mn or Ni, the gap in r²SCAN with a U was mostly too narrow, by up to 1.8 eV."], "caution": "Some of these results are doubtful; see the notes after them.", "values": {"magnetic_order": "antiferromagnetic", "kind_of_order_is_decided_in_this_method": true, "net_moment_μB_per_formula_unit": 0.0, "site_moments_μB": {"Ni1": [1.09, -1.09], "Ni2": [1.63, -1.63], "O3": [0.03, -0.03], "O4": [0.05, -0.05]}, "list_of_orders": [{"order": "the ground state's order (spins opposed in none of the Ni1–Ni2 pairs at 3.57 Å, none at 3.61 Å, all at 3.69 Å, none at 3.78 Å and all at 3.89 Å)", "energy_meV_per_magnetic_atom": -10.1}, {"order": "spins opposed in all of the Ni1–Ni2 pairs at 3.57 Å, all at 3.61 Å, none at 3.69 Å, none at 3.78 Å and all at 3.89 Å", "energy_meV_per_magnetic_atom": -0.3}, {"order": "parallel spins", "energy_meV_per_magnetic_atom": 0}, {"order": "spins opposed in all of the Ni1–Ni2 pairs at 3.57 Å, none at 3.61 Å, all at 3.69 Å, half at 3.78 Å and all at 3.89 Å", "energy_meV_per_magnetic_atom": 3.5}]}, "structure": {"cell": {"a": 4.993, "b": 5.043, "c": 5.401, "alpha": 62.63, "beta": 89.74, "gamma": 61.43}, "sites": [["Ni", "1a", 0, 0, 0], ["Ni", "1a", 0.4922, 0.0226, 0.4655], ["In", "1a", 0.2086, 0.5864, 0.6138], ["Ge", "1a", 0.6927, 0.6116, 0.0723], ["O", "1a", 0.0703, 0.1508, 0.253], ["O", "1a", 0.2958, 0.0766, 0.7996], ["O", "1a", 0.425, 0.506, 0.2722], ["O", "1a", 0.6251, 0.5116, 0.7882], ["O", "1a", 0.7895, 0.8068, 0.2593], ["O", "1a", 0.8809, 0.8331, 0.798]], "relaxed_in": "r²SCAN+U (U = 2.4 eV on Ni)", "starting_structure": "a calculated one from the Alexandria database"}, "ground_state": {"method": "r²SCAN+U", "program": "dft", "energy_above_hull_meV_per_atom": 76}, "notes_on_the_results": {"notes": ["By their coarse meshes of k-points, the list's energies can be several meV off.", "Spins are parallel out to 3.60 Å, and opposed in all of the Ni1–Ni2 pairs at 3.71 Å and in none at 3.78 Å. The spins form alternating (010) layers, 3.8 Å apart. The pairs that O bridges at over 140° are Ni–O–Ni at 3.90 Å (142°), all opposed.", "This is the lowest state found from 17 collinear starts. The list's distances and energies, per Ni, are from rougher runs with fewer k-points, on the structure relaxed from parallel spins. With the two compared states relaxed and with the full k-points, this state lies 11.1 meV per Ni below parallel spins. The list leaves out further states, from +4.6 up.", "The electrons with a U may settle in several states, and this is the lowest that a search found in this cell."]}}